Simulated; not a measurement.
{"material": "β-AlIn₀.₂₅Ga₀.₇₅O₃/β-Al₀.₇₅Ga₁.₂₅O₃ on β-Ga₂O₃(−201)", "family": "junctions of β-Ga₂O₃'s alloys", "design": {"substrate": "beta-Ga2O3", "face": "-201", "first": "beta-AlIn0.25Ga0.75O3", "second": "beta-Al0.75Ga1.25O3"}, "junction": "β-AlIn₀.₂₅Ga₀.₇₅O₃/β-Al₀.₇₅Ga₁.₂₅O₃ on β-Ga₂O₃(−201)", "structure": "β-gallia", "substrate": "β-Ga₂O₃", "face": "(−201)", "method": {"program": "dft", "version": "0.2.0 for most permittivities and relaxations of superlattices", "settings": "PAW at 520 eV. Each layer is relaxed in r²SCAN as a strained bulk crystal. Its band edges are those of a dielectric-dependent hybrid, which is PBE0 with its share of exact exchange set once to the inverse of the layer's electronic permittivity in r²SCAN. r²SCAN adds the shifts from a finer k-mesh and from spin–orbit coupling. The potentials at the atoms of an r²SCAN superlattice line up the two layers, whose middles are held while the interfaces relax, and the barriers are the mean of its two interfaces'."}, "check_against_measurements": {"summary": "The barrier for electrons was compared with 10 measured junctions of β-(Al,Ga)₂O₃ on β-Ga₂O₃ (Bhuiyan et al., 2020, 2021 and 2023; Wakabayashi et al., 2018), each a valence offset from photoemission plus measured gaps, with up to 52% Al, which was rounded to eighths. Its mean error was 0.07 eV in a value and 0.12 eV in a change between two junctions, but nine of the ten come from one laboratory and are uncertain by 0.15 to 0.2 eV, and four are on (100), which isn't offered here since its calculated value depends by up to 0.2 eV on where the alloy's cell is cut. The barrier for holes, on which the type of alignment rests, failed its check, and the face's effect, alloys with In or more Al, other substrates and the gaps are unchecked.", "properties": {"barrier for electrons": {"bar": "met", "least_change_taken_as_resolved": "0.2 eV"}}, "failed": {"barrier for holes": "an error in a change of 0.133 eV, against a bar of 0.06 and 0.125 for predicting no change"}}, "warnings": "An alloy is one small ordered cell, the interfaces are undoped, and the atoms don't vibrate. Whether a layer could be grown, or would relax its strain, separate or take another structure, is untested.", "definitions": "The barrier for electrons is the second layer's conduction edge less the first's, and that for holes is the first's valence edge less the second's. Of the four methods, the last is the result, and the only one that the check against measurements speaks of. The substrate only sets the lattice in the plane. Strain is positive under tension, against a lattice that in an alloy is interpolated linearly between calculated ones.", "barriers_from_the_first_layer_into_the_second_eV": {"r²SCAN": {"electrons": -0.089, "holes": 0.116}, "HSE06": {"electrons": -0.058, "holes": 0.106}, "dielectric-dependent hybrid": {"electrons": -0.073, "holes": 0.059}, "that hybrid with spin–orbit coupling": {"electrons": -0.074, "holes": 0.059}}, "calculated_alignment": "between straddling and staggered, as one barrier is under 0.1 eV", "layers": [{"material": "β-AlIn₀.₂₅Ga₀.₇₅O₃", "is_an_ordered_model_of_an_alloy": true, "strains_along_the_cell_vectors_in_the_plane_percent": [0.11, 0.6], "principal_strains_in_the_plane_percent": [0.11, 0.6], "strain_along_the_growth_percent": -0.18, "mean_bonds_A": {"In–O": 2.132, "Al–O": 1.955, "Al–O in tetrahedra": 1.797, "Ga–O in tetrahedra": 1.841}, "electronic_permittivity_r2scan": 3.4, "share_of_exact_exchange": 0.294, "orbitals_of_the_edges_r2scan": {"valence": {"O 2p": 0.98, "Al 3p": 0.007}, "conduction": {"O 2s": 0.286, "O 2p": 0.09, "In 5s": 0.165, "Al 3s": 0.14, "Al 3p": 0.008, "Ga 4s": 0.296, "Ga 4p": 0.011}}, "gap_eV": {"r²SCAN": 3.452, "HSE06": 4.558, "dielectric-dependent hybrid": 5.746, "that hybrid with spin–orbit coupling": 5.746}, "structure_before_relaxing_A": {"symbols": ["O", "O", "O", "O", "O", "O", "O", "O", "O", "O", "O", "O", "In", "Al", "Al", "Al", "Al", "Ga", "Ga", "Ga"], "cell": [[14.736743, 0.0, 0.0], [0.0, 3.039, 0.0], [3.399113, 0.0, 4.64372]], "positions": [[3.287064, 0.0, 1.007687], [10.655436, 1.5195, 1.007687], [13.052986, 0.0, 1.021618], [5.684614, 1.5195, 1.021618], [8.21019, 0.0, 1.230586], [15.578561, 1.5195, 1.230586], [9.925667, 0.0, 3.413134], [2.557295, 1.5195, 3.413134], [5.082871, 0.0, 3.622101], [12.451243, 1.5195, 3.622101], [14.848792, 0.0, 3.636033], [7.480421, 1.5195, 3.636033], [5.030887, 0.0, 0.027862], [12.399259, 1.5195, 0.027862], [13.104969, 0.0, 4.615858], [5.736597, 1.5195, 4.615858], [14.719095, 0.0, 1.787832], [7.350723, 1.5195, 1.787832], [3.416761, 0.0, 2.855888], [10.785133, 1.5195, 2.855888]]}, "structure_after_relaxing_A": {"symbols": ["O", "O", "O", "O", "O", "O", "O", "O", "O", "O", "O", "O", "In", "Al", "Al", "Al", "Al", "Ga", "Ga", "Ga"], "cell": [[14.736743, 0.0, 0.0], [0.0, 3.039, 0.0], [3.457972, 0.0, 4.645334]], "positions": [[3.086415, -0.0, 1.039402], [10.767734, 1.5195, 0.932976], [13.088442, -0.0, 0.976015], [5.774013, 1.5195, 1.174379], [8.386043, 0.0, 1.196923], [15.463476, 1.5195, 1.257423], [10.16043, 0.0, 3.339848], [2.503892, 1.5195, 3.447463], [4.974859, -0.0, 3.753018], [12.619109, 1.5195, 3.677327], [14.897972, -0.0, 3.597919], [7.332486, 1.5195, 3.600368], [5.01572, -0.0, -0.014876], [12.409303, 1.5195, -0.00709], [13.279413, 0.0, 4.608712], [5.621607, 1.5195, 4.675388], [14.690687, -0.0, 1.784245], [7.488544, 1.5195, 1.744209], [3.359591, -0.0, 2.887664], [11.027418, 1.5195, 2.782024]]}}, {"material": "β-Al₀.₇₅Ga₁.₂₅O₃", "is_an_ordered_model_of_an_alloy": true, "strains_along_the_cell_vectors_in_the_plane_percent": [1.42, 1.6], "principal_strains_in_the_plane_percent": [1.42, 1.6], "strain_along_the_growth_percent": -1.12, "mean_bonds_A": {"Al–O": 1.952, "Ga–O": 2.003, "Ga–O in tetrahedra": 1.851}, "electronic_permittivity_r2scan": 3.48, "share_of_exact_exchange": 0.288, "orbitals_of_the_edges_r2scan": {"valence": {"O 2p": 0.984, "Ga 3d": 0.01}, "conduction": {"O 2s": 0.306, "O 2p": 0.051, "Al 3s": 0.138, "Ga 4s": 0.497, "Ga 4p": 0.007}}, "gap_eV": {"r²SCAN": 3.48, "HSE06": 4.606, "dielectric-dependent hybrid": 5.731, "that hybrid with spin–orbit coupling": 5.731}, "structure_before_relaxing_A": {"symbols": ["O", "O", "O", "O", "O", "O", "O", "O", "O", "O", "O", "O", "Al", "Al", "Al", "Ga", "Ga", "Ga", "Ga", "Ga"], "cell": [[14.736743, 0.0, 0.0], [0.0, 3.039, 0.0], [3.354943, 0.0, 4.591424]], "positions": [[3.277479, 0.0, 0.996339], [10.645851, 1.5195, 0.996339], [13.043268, 0.0, 1.010113], [5.674897, 1.5195, 1.010113], [8.198485, 0.0, 1.216727], [15.566856, 1.5195, 1.216727], [9.893202, 0.0, 3.374697], [2.52483, 1.5195, 3.374697], [5.048419, 0.0, 3.581311], [12.41679, 1.5195, 3.581311], [14.814208, 0.0, 3.595085], [7.445836, 1.5195, 3.595085], [5.030622, 0.0, 0.027549], [12.398994, 1.5195, 0.027549], [13.061064, 0.0, 4.563876], [5.692693, 1.5195, 4.563876], [14.70209, 0.0, 1.767698], [7.333718, 1.5195, 1.767698], [3.389597, 0.0, 2.823726], [10.757969, 1.5195, 2.823726]]}, "structure_after_relaxing_A": {"symbols": ["O", "O", "O", "O", "O", "O", "O", "O", "O", "O", "O", "O", "Al", "Al", "Al", "Ga", "Ga", "Ga", "Ga", "Ga"], "cell": [[14.736743, 0.0, 0.0], [0.0, 3.039, 0.0], [3.445136, 0.0, 4.581232]], "positions": [[3.366894, 0.0, 0.989491], [10.685802, 1.5195, 0.977762], [13.026165, -0.0, 0.95332], [5.727219, 1.5195, 0.944212], [8.285823, -0.0, 1.168453], [15.57376, 1.5195, 1.206812], [9.942238, 0.0, 3.404323], [2.515341, 1.5195, 3.410379], [5.099283, 0.0, 3.573707], [12.503908, 1.5195, 3.625281], [14.843493, 0.0, 3.618085], [7.559053, 1.5195, 3.590447], [5.052019, 0.0, 0.01432], [12.354915, 1.5195, 0.018298], [13.170861, 0.0, 4.571819], [5.798531, 1.5195, 4.563366], [14.681985, -0.0, 1.752213], [7.394393, 1.5195, 1.723624], [3.406225, 0.0, 2.856964], [10.83089, 1.5195, 2.849446]]}}], "superlattice": {"thicknesses_A": {"β-Al₀.₇₅Ga₁.₂₅O₃": 13.7, "β-AlIn₀.₂₅Ga₀.₇₅O₃": 13.9}, "atoms_held": [1, 4, 7, 10, 13, 16, 19, 22, 25, 28, 31, 34, 37, 40, 43, 46, 49, 52, 55, 58, 61, 64, 67, 70, 73, 76, 79, 82, 85, 88, 91, 94, 97, 100, 103, 106, 109, 112, 115, 118], "structure_before_relaxing_A": {"symbols": ["O", "O", "O", "O", "O", "O", "O", "O", "O", "O", "O", "O", "O", "O", "O", "O", "O", "O", "O", "O", "O", "O", "O", "O", "O", "O", "O", "O", "O", "O", "O", "O", "O", "O", "O", "O", "Al", "Al", "Al", "Al", "Al", "Al", "Al", "Al", "Al", "Ga", "Ga", "Ga", "Ga", "Ga", "Ga", "Ga", "Ga", "Ga", "Ga", "Ga", "Ga", "Ga", "Ga", "Ga", "O", "O", "O", "O", "O", "O", "O", "O", "O", "O", "O", "O", "O", "O", "O", "O", "O", "O", "O", "O", "O", "O", "O", "O", "O", "O", "O", "O", "O", "O", "O", "O", "O", "O", "O", "O", "In", "In", "In", "Al", "Al", "Al", "Al", "Al", "Al", "Al", "Al", "Al", "Al", "Al", "Al", "Ga", "Ga", "Ga", "Ga", "Ga", "Ga", "Ga", "Ga", "Ga"], "cell": [[14.736743, 0.0, 0.0], [0.0, 3.039, 0.0], [5.972581, 0.0, 27.679698]], "positions": [[3.366894, 0.0, 0.989491], [6.81203, 0.0, 5.570723], [10.257166, 0.0, 10.151955], [10.685802, 1.5195, 0.977762], [14.130938, 1.5195, 5.558994], [2.839331, 1.5195, 10.140226], [13.026165, 0.0, 0.95332], [1.734558, 0.0, 5.534552], [5.179694, 0.0, 10.115784], [5.727219, 1.5195, 0.944212], [9.172355, 1.5195, 5.525444], [12.617491, 1.5195, 10.106676], [8.285823, 0.0, 1.168453], [11.730959, 0.0, 5.749685], [15.176095, 0.0, 10.330917], [0.837017, 1.5195, 1.206812], [4.282153, 1.5195, 5.788044], [7.727289, 1.5195, 10.369276], [9.942238, 0.0, 3.404323], [13.387374, 0.0, 7.985555], [16.83251, 0.0, 12.566787], [2.515341, 1.5195, 3.410379], [5.960477, 1.5195, 7.991611], [9.405613, 1.5195, 12.572843], [5.099283, 0.0, 3.573707], [8.544419, 0.0, 8.154939], [11.989555, 0.0, 12.736171], [12.503908, 1.5195, 3.625281], [15.949044, 1.5195, 8.206513], [4.657437, 1.5195, 12.787745], [14.843493, 0.0, 3.618085], [3.551886, 0.0, 8.199317], [6.997022, 0.0, 12.780549], [7.559053, 1.5195, 3.590447], [11.004189, 1.5195, 8.171679], [14.449325, 1.5195, 12.752911], [5.052019, 0.0, 0.01432], [8.497155, 0.0, 4.595552], [11.942291, 0.0, 9.176784], [12.354915, 1.5195, 0.018298], [1.063308, 1.5195, 4.59953], [4.508444, 1.5195, 9.180762], [13.170861, 0.0, 4.571819], [16.615997, 0.0, 9.153051], [5.32439, 0.0, 13.734283], [5.798531, 1.5195, 4.563366], [9.243667, 1.5195, 9.144598], [12.688803, 1.5195, 13.72583], [14.681985, 0.0, 1.752213], [3.390378, 0.0, 6.333445], [6.835514, 0.0, 10.914677], [7.394393, 1.5195, 1.723624], [10.839529, 1.5195, 6.304856], [14.284665, 1.5195, 10.886088], [3.406225, 0.0, 2.856964], [6.851361, 0.0, 7.438196], [10.296497, 0.0, 12.019428], [10.83089, 1.5195, 2.849446], [14.276026, 1.5195, 7.430678], [2.984419, 1.5195, 12.01191], [13.421823, 0.0, 14.783098], [16.879795, 0.0, 19.428432], [5.601024, 0.0, 24.073766], [6.366399, 1.5195, 14.676672], [9.824371, 1.5195, 19.322006], [13.282343, 1.5195, 23.96734], [8.687107, 0.0, 14.719711], [12.145079, 0.0, 19.365045], [15.603051, 0.0, 24.010379], [16.109421, 1.5195, 14.918075], [4.83065, 1.5195, 19.563409], [8.288622, 1.5195, 24.208743], [3.984708, 0.0, 14.940619], [7.44268, 0.0, 19.585953], [10.900652, 0.0, 24.231287], [11.062141, 1.5195, 15.001119], [14.520113, 1.5195, 19.646453], [17.978085, 1.5195, 24.291787], [5.759095, 0.0, 17.083544], [9.217067, 0.0, 21.728878], [12.675039, 0.0, 26.374212], [12.8393, 1.5195, 17.191159], [16.297272, 1.5195, 21.836493], [19.755244, 1.5195, 26.481827], [15.310267, 0.0, 17.496714], [18.768239, 0.0, 22.142048], [7.489468, 0.0, 26.787382], [8.217774, 1.5195, 17.421023], [11.675746, 1.5195, 22.066357], [15.133718, 1.5195, 26.711691], [10.496637, 0.0, 17.341615], [13.954609, 0.0, 21.986949], [17.412581, 0.0, 26.632283], [17.667894, 1.5195, 17.344064], [6.389123, 1.5195, 21.989398], [9.847095, 1.5195, 26.634732], [15.351128, 0.0, 13.72882], [4.072357, 0.0, 18.374154], [7.530329, 0.0, 23.019488], [8.007968, 1.5195, 13.736606], [11.46594, 1.5195, 18.38194], [14.923912, 1.5195, 23.027274], [8.878078, 0.0, 18.352408], [12.33605, 0.0, 22.997742], [15.794022, 0.0, 27.643076], [15.957015, 1.5195, 18.419084], [19.414987, 1.5195, 23.064418], [2.163635, 1.5195, 0.030054], [10.289352, 0.0, 15.527941], [13.747324, 0.0, 20.173275], [17.205296, 0.0, 24.818609], [17.823952, 1.5195, 15.487905], [6.545181, 1.5195, 20.133239], [10.003153, 1.5195, 24.778573], [13.694999, 0.0, 16.63136], [17.152971, 0.0, 21.276694], [5.8742, 0.0, 25.922028], [6.626083, 1.5195, 16.52572], [10.084055, 1.5195, 21.171054], [13.542027, 1.5195, 25.816388]]}, "structure_after_relaxing_A": {"symbols": ["O", "O", "O", "O", "O", "O", "O", "O", "O", "O", "O", "O", "O", "O", "O", "O", "O", "O", "O", "O", "O", "O", "O", "O", "O", "O", "O", "O", "O", "O", "O", "O", "O", "O", "O", "O", "Al", "Al", "Al", "Al", "Al", "Al", "Al", "Al", "Al", "Ga", "Ga", "Ga", "Ga", "Ga", "Ga", "Ga", "Ga", "Ga", "Ga", "Ga", "Ga", "Ga", "Ga", "Ga", "O", "O", "O", "O", "O", "O", "O", "O", "O", "O", "O", "O", "O", "O", "O", "O", "O", "O", "O", "O", "O", "O", "O", "O", "O", "O", "O", "O", "O", "O", "O", "O", "O", "O", "O", "O", "In", "In", "In", "Al", "Al", "Al", "Al", "Al", "Al", "Al", "Al", "Al", "Al", "Al", "Al", "Ga", "Ga", "Ga", "Ga", "Ga", "Ga", "Ga", "Ga", "Ga"], "cell": [[14.736743, 0.0, 0.0], [0.0, 3.039, 0.0], [5.972581, 0.0, 27.679698]], "positions": [[3.309558, -0.0, 0.94882], [6.81203, 0.0, 5.570723], [10.243467, -0.0, 10.138809], [10.681149, 1.5195, 0.937447], [14.130938, 1.5195, 5.558994], [2.853396, 1.5195, 10.096561], [13.02367, -0.0, 0.924416], [1.734558, 0.0, 5.534552], [5.167989, -0.0, 10.136561], [5.712638, 1.5195, 0.936272], [9.172355, 1.5195, 5.525444], [12.582325, 1.5195, 10.082246], [8.280599, -0.0, 1.143207], [11.730959, 0.0, 5.749685], [15.182918, 0.0, 10.348213], [0.879668, 1.5195, 1.170763], [4.282153, 1.5195, 5.788044], [7.714984, 1.5195, 10.357992], [9.937937, -0.0, 3.387056], [13.387374, 0.0, 7.985555], [17.074657, 0.0, 12.483353], [2.514856, 1.5195, 3.407707], [5.960477, 1.5195, 7.991611], [9.388675, 1.5195, 12.551462], [5.081547, -0.0, 3.560508], [8.544419, 0.0, 8.154939], [11.88363, -0.0, 12.799228], [12.489227, 1.5195, 3.619137], [15.949044, 1.5195, 8.206513], [4.79356, 1.5195, 12.807102], [14.838541, -0.0, 3.595384], [3.551886, 0.0, 8.199317], [7.072358, 0.0, 12.791763], [7.55269, 1.5195, 3.58058], [11.004189, 1.5195, 8.171679], [14.242742, 1.5195, 12.675687], [5.02102, -0.0, 0.013459], [8.497155, 0.0, 4.595552], [11.920304, -0.0, 9.150564], [12.343055, 1.5195, -0.024001], [1.063308, 1.5195, 4.59953], [4.508904, 1.5195, 9.151887], [13.165763, -0.0, 4.549845], [16.615997, 0.0, 9.153051], [5.428796, 0.0, 13.7629], [5.788452, 1.5195, 4.543834], [9.243667, 1.5195, 9.144598], [12.521726, 1.5195, 13.808295], [14.702119, 0.0, 1.707707], [3.390378, 0.0, 6.333445], [6.838822, 0.0, 10.93348], [7.391759, 1.5195, 1.70539], [10.839529, 1.5195, 6.304856], [14.244506, 1.5195, 10.824324], [3.387186, -0.0, 2.820592], [6.851361, 0.0, 7.438196], [10.25422, -0.0, 11.998531], [10.824662, 1.5195, 2.816295], [14.276026, 1.5195, 7.430678], [3.190218, 1.5195, 11.926821], [13.472954, 0.0, 14.822783], [16.879795, 0.0, 19.428432], [5.614883, 0.0, 24.088373], [6.370382, 1.5195, 14.721322], [9.824371, 1.5195, 19.322006], [13.268452, 1.5195, 24.014063], [8.687182, 0.0, 14.752743], [12.145079, 0.0, 19.365045], [15.614979, 0.0, 23.991115], [16.108084, 1.5195, 14.918984], [4.83065, 1.5195, 19.563409], [8.331288, 1.5195, 24.232018], [3.987259, 0.0, 14.969984], [7.44268, 0.0, 19.585953], [10.901008, 0.0, 24.212767], [11.017864, 1.5195, 15.047087], [14.520113, 1.5195, 19.646453], [17.986624, 1.5195, 24.301568], [5.76809, 0.0, 17.110197], [9.217067, 0.0, 21.728878], [12.441237, -0.0, 26.468194], [12.839561, 1.5195, 17.194453], [16.297272, 1.5195, 21.836493], [19.770395, 1.5195, 26.506649], [15.326304, 0.0, 17.509616], [18.768239, 0.0, 22.142048], [7.594672, 0.0, 26.727916], [8.23708, 1.5195, 17.425173], [11.675746, 1.5195, 22.066357], [15.004548, 1.5195, 26.693508], [10.503909, 0.0, 17.368201], [13.954609, 0.0, 21.986949], [17.341829, -0.0, 26.625583], [17.667691, 1.5195, 17.35224], [6.389123, 1.5195, 21.989398], [10.03981, 1.5195, 26.703707], [15.36646, 0.0, 13.714696], [4.072357, 0.0, 18.374154], [7.548465, 0.0, 23.04634], [8.021734, 1.5195, 13.782095], [11.46594, 1.5195, 18.38194], [14.925207, 1.5195, 23.054706], [8.884442, 0.0, 18.376403], [12.33605, 0.0, 22.997742], [15.690366, -0.0, 27.62107], [15.967178, 1.5195, 18.43636], [19.414987, 1.5195, 23.064418], [2.326153, 1.5195, -0.053267], [10.267003, -0.0, 15.577229], [13.747324, 0.0, 20.173275], [17.199274, -0.0, 24.80621], [17.814276, 1.5195, 15.500403], [6.545181, 1.5195, 20.133239], [10.050011, 1.5195, 24.830108], [13.71234, 0.0, 16.668372], [17.152971, 0.0, 21.276694], [5.912169, 0.0, 25.944193], [6.632631, 1.5195, 16.562796], [10.084055, 1.5195, 21.171054], [13.344008, 1.5195, 25.900233]]}}, "run_times": ["r²SCAN relaxation of a strained layer in the DFT code (20 atoms): 40 s on 16 vCPUs (AMD EPYC).", "r²SCAN bands and permittivity of a strained layer in the DFT code (20 atoms): 39 s on 16 vCPUs (AMD EPYC).", "r²SCAN, HSE06, dielectric-dependent hybrid and spin–orbit levels of a strained layer in the DFT code (20 atoms): 39 s on 16 vCPUs (AMD EPYC).", "r²SCAN relaxation of a strained layer in the DFT code (20 atoms): 46 s on 16 vCPUs (Intel Xeon).", "r²SCAN bands and permittivity of a strained layer in the DFT code (20 atoms): 166 s on 16 vCPUs (AMD EPYC).", "r²SCAN, HSE06, dielectric-dependent hybrid and spin–orbit levels of a strained layer in the DFT code (20 atoms): 38 s on 16 vCPUs (AMD EPYC).", "r²SCAN relaxation of the superlattice (120 atoms): 90 s on 16 vCPUs (Intel Xeon)."]}